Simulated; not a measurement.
{"formula": "Sr2Ni3CuSi2", "space_group": "P3m1", "property": "electron–phonon coupling and superconductivity", "method": {"name": "Harmonic phonons and their coupling to the electrons by linear response in r²SCAN, without spin–orbit coupling, and then the isotropic Eliashberg equations, with an assumed μ* of 0.13, the conventional value (arXiv:cond-mat/9604124), which we take at the phonons' root mean square energy", "program": "dft", "known_error": "In our tests on 39 superconductors it gave 0.3 to 5.5 times the measured transition temperature, and typically 1.3 times, on 20 its λ was typically 1.5 times the value inferred from experiment, and a few metals that hardly superconduct, or don't, got transitions of up to 12 K."}, "notes": ["The mesh of phonons stands for a supercell 12 Å wide. The electrons' smearing of 0.4 eV, with which the phonons were calculated, can hide a weak charge-density wave. For the sums over the Fermi surface, the phonons and their coupling were interpolated onto a much denser mesh.", "The anisotropic transition temperature is from equations that let the gap vary over the Fermi surface, and follow the density of states away from the Fermi level.", "A transition temperature of zero means that none was found down to 0.1 K."], "caution": "Some of these results are doubtful; see the notes after them.", "values": {"electron_phonon_coupling_lambda": 0.27, "lambda_by_the_element_that_moves": {"Sr": 0.06, "Ni": 0.1, "Cu": 0.03, "Si": 0.08}, "three_lowest_branches_share_of_lambda_percent": 12, "most_strongly_coupled_share_of_the_zone_that_gives_half_of_lambda_percent": 40, "superconducting_temperature_K": 0.0, "superconducting_temperature_at_other_mu_star_K": {"0.10": 0, "0.16": 0}, "superconducting_temperature_anisotropic_K": 0.14, "sommerfeld_coefficient_with_phonon_enhancement_mJ_per_K2_per_mol_of_formula_units": 10, "states_of_both_spins_at_fermi_level_per_eV_per_atom": 0.43, "plasma_energy_eV": 5.2, "root_mean_square_fermi_speed_1e6_m_per_s": 0.67, "coupling_weighted_logarithmic_mean_phonon_energy_meV": 19, "coupling_weighted_root_mean_square_phonon_energy_meV": 23, "lambda_times_mean_square_phonon_energy_meV2": 140, "phonon_energy_below_which_half_of_lambda_lies_meV": 20, "highest_phonon_energy_meV": 47}, "structure": {"cell": {"a": 4.034, "c": 10.536}, "sites": [["Sr", "1a", 0, 0, 0], ["Sr", "1b", "1/3", "2/3", 0.4933], ["Ni", "1a", 0, 0, 0.2774], ["Ni", "1a", 0, 0, 0.716], ["Ni", "1b", "1/3", "2/3", 0.211], ["Cu", "1b", "1/3", "2/3", 0.782], ["Si", "1c", "2/3", "1/3", 0.2446], ["Si", "1c", "2/3", "1/3", 0.7347]], "relaxed_in": "r²SCAN", "starting_structure": "a calculated one from the Open Quantum Materials Database"}, "ground_state": {"method": "r²SCAN", "program": "dft", "energy_above_hull_meV_per_atom": 8, "magnetic_order": "none"}, "notes_on_the_results": {"notes": ["The density of states is averaged over much less than 0.1 eV, and a mean over that range differs from it.", "With an eighth of the points on the mesh for the Fermi surface, λ comes out 1% lower. The full mesh's density of states is within 3% of the converged one. The phonons' own mesh wasn't refined. The phonons were calculated directly at none of the wavevectors that would double the primitive cell, so an instability there could be missed.", "A run warned that the anisotropic equations gave gaps of both signs. An assumed μ* can then stand for too little repulsion, so their transition temperature may be too high."]}, "run_times": {"this_property": ["r²SCAN single point, 2 runs (8 atoms): 9 s (72 k-points) and 25 s (576 k-points) on 4 vCPUs (Intel Xeon).", "r²SCAN relaxation (8 atoms, 243 k-points, 5 steps): 23 s on 4 vCPUs (Intel Xeon).", "r²SCAN relaxation (8 atoms, 576 k-points, 5 steps): 17 s on 16 vCPUs (Intel Xeon).", "r²SCAN DFPT electron–phonon coupling with its ground state, Boltzmann resistivity and Eliashberg equations (8 atoms, 243 k-points, 9-point q-mesh, 4,608-point fine k- and q-mesh): 25 min on 60 vCPUs (Intel Xeon).", "Together these used 25 vCPU-hours."]}}